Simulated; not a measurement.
{"formula": "AgHg2AlTe4", "space_group": "I-42m", "property": "band gap", "method": {"name": "HSE06, without phonons or spin–orbit coupling, but for the values that name the coupling", "program": "dft", "known_error": "In our tests on 80 compounds of Cu or Ag, HSE06 missed the measured gap by 0.35 eV on average, and was usually too narrow."}, "notes": ["The change that spin–orbit coupling makes to the gap is from HSE06 made self-consistent with it.", "The remaining notes are on the crystal's structure and ground state.", "The ground state's two gaps alone don't show whether spin–orbit coupling has inverted the bands."], "structure": {"cell": {"a": 6.434, "c": 12.532}, "sites": [["Ag", "2a", 0, 0, 0], ["Hg", "4d", 0, 0.5, 0.25], ["Al", "2b", 0, 0, 0.5], ["Te", "8i", 0.2401, 0.2401, 0.3833]], "relaxed_in": "r²SCAN+rVV10", "starting_structure": "a calculated one from the Alexandria database"}, "values": {"band_gap_eV": 0.97, "gap_type": "direct", "valence_top_at": "Γ", "conduction_bottom_at": "Γ", "least_direct_gap_eV": 0.97, "band_gap_with_spin_orbit_eV": 0.7, "least_direct_gap_with_spin_orbit_eV": 0.7}, "ground_state": {"method": "r²SCAN+rVV10", "program": "dft", "energy_above_hull_meV_per_atom": 2, "band_gap_eV": 0.54, "band_gap_with_spin_orbit_eV": 0.33, "magnetic_order": "none"}, "run_times": {"this_property": ["HSE06 single point with band energies (8 atoms, 75 k-points, bands at 2 k-points): 92 s on 16 vCPUs (Intel Xeon).", "HSE06 single point, 3 runs (8 atoms): from 20 s (32 k-points) to 40 s (75 k-points) on 16 vCPUs (AMD EPYC), summing to 84 s.", "HSE06+SOC single point (8 atoms, 75 k-points): 5.5 min on 16 vCPUs (AMD EPYC).", "Together these used 2.3 vCPU-hours."]}}